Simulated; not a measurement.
{"formula": "Rb2CuAuF8", "space_group": "Immm", "property": "refractive index and optical absorption", "method": {"name": "r²SCAN by independent particles, moved to HSE06's gap, without excitons, local fields, phonons or spin–orbit coupling", "program": "dft"}, "notes": ["If this gap lies between the filled and the empty d levels of Au and Cu, HSE06 may overstate it, since in pyrite it sets such levels over 1 eV farther apart than GW does (Zhang and Jiang, 2021, Front. Chem. 9, 747972). The onsets would then be too high, and the index too low.", "The onsets share the error of HSE06's gap. In our one test on a compound with trivalent Cu, Ag or Au, the mixed-valent AgO, HSE06's gap was a few tenths of an eV narrower than the measured one, though it often overstates other metals' gaps between d levels.", "Coordinates of k are in the reciprocal axes of the conventional cell.", "The remaining notes are on the crystal's structure and ground state.", "r²SCAN puts Cu's and Ag's filled d levels too high, so such a compound's gap is typically 1 to 2 eV too narrow, and can close.", "With spin–orbit coupling a gap in r²SCAN is usually too narrow, so it needn't be nearer the real one than the gap without."], "caution": "Some of these results are doubtful; see the notes after them.", "structure": {"cell": {"a": 5.228, "b": 6.281, "c": 12.003}, "sites": [["Rb", "4i", 0, 0, 0.2881], ["Cu", "2b", 0, 0.5, 0.5], ["Au", "2d", 0.5, 0, 0.5], ["F", "4h", 0, 0.2212, 0.5], ["F", "4j", 0.5, 0, 0.1464], ["F", "8l", 0, 0.2883, 0.1166]], "relaxed_in": "r²SCAN", "starting_structure": "a calculated one, made by putting other elements into a structure from the Materials Project or the Crystallography Open Database and relaxing it with the learned potential PET-OMat"}, "values": {"refractive_index_at_long_wavelengths": 1.61, "electronic_permittivity": 2.61, "refractive_index_at_589_nm": 1.65, "refractive_index_at_589_nm_by_polarisation": {"along a": 1.47, "along b": 1.72, "along c": 1.75}, "birefringence_at_long_wavelengths": 0.249, "birefringence_at_589_nm": 0.282, "abbe_number": 21, "onset_of_direct_absorption_at_1_per_μm_eV": 3.34, "onset_above_band_gap_eV": 0.1, "onset_of_direct_absorption_at_10_per_μm_eV": 3.51, "direct_absorption_at_589_nm_per_μm": 0, "efficiency_of_an_ideal_solar_cell_0.5_μm_thick_by_direct_absorption_percent": 1.9}, "ground_state": {"method": "r²SCAN", "program": "dft", "energy_above_hull_meV_per_atom": 37, "magnetic_order": "none"}, "notes_on_the_results": {"notes": ["The shift to HSE06's gap, of 1.69 eV, is probably set by d or f levels. It would then be false for the other transitions, and this spectrum far from the real one.", "Every transition is moved up by 1.69 eV, which makes the least direct gap 3.34 eV, as in HSE06. The band gap in HSE06 is 3.24 eV, and without phonons nothing is absorbed between the two.", "The transition across r²SCAN's least direct gap, at the zone-boundary point k = (0.5, 0, 0.5), is weak: its Kane energy 2|p|²/m is 0.04 eV, as a mean over polarisations (0.00 along a, 0.00 along b and 0.12 along c). The first transition at that point whose mean Kane energy is 1 eV or more lies 2.87 eV higher.", "Some polarisation reaches 1 per μm at 3.34 eV, and at 3.47 eV all of them do, a spread of 0.13 eV. By axis, it is first reached at 3.47 eV along a, 3.45 eV along b and 3.34 eV along c.", "Up to 10 eV, the mean ε₂, smoothed by 0.1 eV, has peaks of 0.70 at 3.5 eV, 1.2 at 4.9 eV, 3.7 at 6.5 eV and 8.2 at 8.0 eV.", "The shift exceeds the gap that it corrects, so the strength of the absorption near the edge is uncertain. If p, d or f levels of Au form a band edge, spin–orbit coupling mixes them, which can brighten a weak or forbidden transition, though not one that parity forbids, and can shrink the spread between polarisations.", "Spin–orbit coupling, which is left out, narrows the least direct gap by 0.30 eV, and may move the onsets by as much.", "In hindsight, the test on AgO probably shows no error of HSE06's."], "on_the_method": {"known_error": "In our test on pyrite, in which so large a shift was set by d levels, this method put the edge of absorption over 1 eV too high."}}, "run_times": {"this_property": ["HSE06 single point with band energies (12 atoms, 48 k-points, bands at 3 k-points): 18 s on 16 vCPUs (Intel Xeon).", "r²SCAN single point with independent-particle optics (12 atoms, 96 k-points, 48-point k-mesh for the optics, 97 bands, k·p interpolation between the k-points): 52 s on 4 vCPUs (Intel Xeon).", "r²SCAN single point with independent-particle optics (12 atoms, 96 k-points, 1 k-point for the optics, 19 empty bands): 16 s on 4 vCPUs (Intel Xeon).", "Together these used 9.3 vCPU-minutes."]}}